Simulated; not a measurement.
{"fragment": "SiClCH3", "formula": "SiCH3Cl", "face": "Cu(111)", "about": "Part of a network of reactions for the thermal atomic layer deposition of Cu on itself. The slab was cut from the crystal at rev-vdW-DF2's lattice (a = 3.608 Å), and is 6.2 Å thick, with its lowest 50% of atoms held. In rev-vdW-DF2's tests of this slab with Cl, CO and an adatom, a finer k-mesh than the energies' moved an energy of adsorption by up to 0.02 eV (1.4%), a wider cell (where the site was the same) by 0.03 eV (2.2%), and more held layers by 0.04 eV (3.0%), where the percentages are of those energies' mean size.", "method": "Plane-wave PAW DFT. rev-vdW-DF2 made the structures and vibrations, from starts that learned potentials proposed, and r²SCAN+rVV10, optB88-vdW and RPBE are single points on those structures. optB88-vdW is close kin to rev-vdW-DF2, so their agreement shows little, and RPBE has no dispersion, so it binds large fragments too weakly. A star marks what is adsorbed. Each fragment is alone in its cell on a clean face, where a film that grows is crowded and rough. Energies are electronic, with no zero-point energy unless they say so. The slab is Cu64, with its lowest 32 atoms held, in a cell of 0.90 nm² by 22.5 Å, with a dipole correction. Its k-mesh is 2×2 shifted for structures and 4×4 shifted for energies, which are extrapolated from a Gaussian smearing of 0.2 eV. Each energy had a search for lower electronic states. rev-vdW-DF2's also tested for a magnet, and the other methods have spin only where it found one. Free molecules and solids were relaxed in rev-vdW-DF2 too, in cells and meshes of their own, and each method has one cutoff for them and the slab. Atoms count as bonded within 1.22 times the sum of their covalent radii plus 0.1 Å, and hollows of different stacking aren't told apart. Wavenumbers are with the slab held still, so by the reduced mass the stretch of a bond to one of its atoms is too low, by up to about half where that atom is much the lighter.", "search": "The learned potential PET-MAD relaxed 112 starts, which were made by docking it at random sites. It then tried 64 changes to the lowest. Another learned potential relaxed 144 more starts. DFT relaxed 5 of the proposed structures.", "known_errors": ["Against 9 binding energies of H, O and small molecules on Ru, Rh and Ir, derived from measurements, the mean absolute error was 0.33 eV (29% of the mean size) in rev-vdW-DF2, 0.49 (43%) in r²SCAN+rVV10, 0.33 (29%) in optB88-vdW and 0.29 (25%) in RPBE. In rev-vdW-DF2, all of them were too strong. RPBE's error is mostly that of NH₃ and two alkanes, which it binds too weakly or not at all. In rev-vdW-DF2, 7 differences between them of over 0.2 eV (0.61 on average) were 25% off, and 100% had the right sign. So rev-vdW-DF2 missed our pass mark (0.2 eV and 25%, with differences under 50% off and 85% right in sign). Trends between faces are barely tested. No measured case had a halogen, a precursor or a large ligand, or was on Mo or a compound.", "A random 75 early fragments were searched again, about three times as hard and from another seed. In rev-vdW-DF2 that found a state over 0.1 eV lower (3% of a mean formation energy) in 6 of them, by at most 0.8 eV. The larger ones among them had had about 50 to 65 starts on PET-MAD, where later ones have 112."], "first_starts_that_became_something_else_on_PET-MAD": {"SiCH3* + Cl*": 1}, "formation_energy_eV": {"reaction": "CH4(g) + SiH4(g) + HCl(g) → SiClCH3* + 3 H2(g)", "rev-vdW-DF2": -1.03, "r²SCAN+rVV10": -1.21, "optB88-vdW": -1.03, "RPBE": -0.18, "range": "1.03 eV, 119% of their mean size (0.18 eV without RPBE)", "signs": "agree"}, "in_rev-vdW-DF2": {"bonded": "Si to 3 Cu", "bonds_to_the_slab_Å": {"Si5–Cu(s)": [2.3, 2.3, 2.84]}, "own_bonds_Å": {"C1–H2": 1.1, "C1–H3": 1.1, "C1–H4": 1.1, "C1–Si5": 1.88, "Si5–Cl6": 2.13}, "bader_charge_e": 0.15, "bader_charges_e": {"C1": -0.72, "H2": 0.04, "H3": 0.03, "H4": 0.04, "Si5": 1.5, "Cl6": -0.73}, "work_function_eV": {"clean": 5.02, "with_it": 4.76}, "d_band_centre_of_the_bonded_atoms_when_clean_eV": -2.44, "largest_move_of_a_slab_atom_Å": 0.06, "wavenumbers_cm-1": "23 35 68 70 140 164 175 261 432 679 697 771 1217 1382 1383 2929 3013 3020", "structure_Å": "C1 0.00 0.00 3.30; H2 -0.32 -0.85 3.92; H3 -0.89 0.52 2.91; H4 0.58 0.69 3.93; Si5 1.08 -0.62 1.89; Cl6 2.68 -1.55 2.96; Cu(s) 0.48 -1.81 0.02; Cu(s) -0.75 0.44 0.00; Cu(s) 1.81 0.49 0.02"}, "run_times": ["a search for a fragment's poses with the learned potential PET-MAD (70 atoms): 436 s on 16 vCPUs (AMD EPYC).", "relaxations with a learned potential, and not DFT (70 atoms): 26 s on one shared H100.", "rev-vdW-DF2 relaxation of a slab, 6 runs (64 to 70 atoms): 33 to 384 s each on 16 vCPUs (AMD EPYC, Intel Xeon).", "rev-vdW-DF2 single point on a slab, with a search for lower electronic states, 3 runs (64 to 70 atoms): 61 to 415 s each on 16 vCPUs (AMD EPYC, Intel Xeon).", "r²SCAN+rVV10 single point on a slab, with a search for lower electronic states, 2 runs (64 to 70 atoms): 156 to 191 s each on 16 vCPUs (AMD EPYC).", "optB88-vdW single point on a slab, with a search for lower electronic states, 2 runs (64 to 70 atoms): 51 to 157 s each on 16 vCPUs (AMD EPYC, Intel Xeon).", "RPBE single point on a slab, with a search for lower electronic states, 2 runs (64 to 70 atoms): 42 to 70 s each on 16 vCPUs (AMD EPYC).", "rev-vdW-DF2 force constants of an adsorbate by finite differences in the DFT code (70 atoms): 1,162 s on 16 vCPUs (Intel Xeon)."]}